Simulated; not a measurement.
{"formula": "MgGa2O4", "space_group": "Fd-3m", "property": "infrared spectrum", "method": {"name": "r²SCAN, from the harmonic vibrations at Γ and the Born charges", "program": "dft", "known_error": "In our tests of r²SCAN on 200 measured infrared and Raman lines of 41 crystals, half of the frequencies were within 1.6% and nine in ten within 7%, soft ones worst, but no intensity was compared with a measurement."}, "notes": ["By symmetry, the optical modes are A1g + Eg + 3T2g, seen in Raman spectra alone; 4T1u, seen in infrared spectra alone; and 2A2u + 2Eu + T1g + 2T2u, seen in neither.", "Only a few kinds of bond are examined in naming a mode's motion, so it may also stretch others.", "The lines are at their harmonic, transverse frequencies. Stability away from Γ wasn't calculated. Intensities are areas, averaged over directions and for a mole of the formula as it's written. A relative one has the largest as 100, and is null where symmetry forbids the line. Only the main shares of the kinetic energy are given.", "The remaining notes are on the crystal's structure and ground state.", "The gap in r²SCAN is typically 20 to 30% too narrow, by our tests."], "caution": "The crystal's structure or ground state is in some doubt; see the notes after the results.", "structure": {"origin_choice": 2, "cell": {"a": 8.339}, "sites": [["Mg", "8a", 0.125, 0.125, 0.125], ["Ga", "16d", 0.5, 0.5, 0.5], ["O", "32e", 0.2613, 0.2613, 0.2613]], "relaxed_in": "r²SCAN", "starting_structure": "a calculated one from the Open Quantum Materials Database"}, "values": {"infrared_active_lines": 4, "strongest_line_cm-1": 380, "its_intensity_km_per_mol": 3206, "total_intensity_km_per_mol": 4308, "highest_polar_longitudinal_frequency_cm-1": 709, "lines": [{"frequency_cm-1": 139, "symmetry": "T2u", "relative_intensity": null, "raman_active": false, "kinetic_energy": "Ga 94%"}, {"frequency_cm-1": 219, "symmetry": "Eu", "relative_intensity": null, "raman_active": false, "kinetic_energy": "Ga 100%"}, {"frequency_cm-1": 226, "symmetry": "T1u", "relative_intensity": 0, "raman_active": false, "kinetic_energy": "Ga 62%, Mg 27%"}, {"frequency_cm-1": 299, "symmetry": "T2g", "relative_intensity": null, "raman_active": true, "kinetic_energy": "Mg 70%, O 30%"}, {"frequency_cm-1": 310, "symmetry": "T1g", "relative_intensity": null, "raman_active": false, "kinetic_energy": "O 100%", "motion": "stretches Ga–O"}, {"frequency_cm-1": 352, "symmetry": "Eg", "relative_intensity": null, "raman_active": true, "kinetic_energy": "O 100%", "motion": "stretches Ga–O"}, {"frequency_cm-1": 380, "symmetry": "T1u", "relative_intensity": 100, "raman_active": false, "kinetic_energy": "O 62%, Mg 19%, Ga 18%", "motion": "stretches Ga–O"}, {"frequency_cm-1": 401, "symmetry": "A2u", "relative_intensity": null, "raman_active": false, "kinetic_energy": "Ga 100%"}, {"frequency_cm-1": 404, "symmetry": "T1u", "relative_intensity": 10, "raman_active": false, "kinetic_energy": "Ga 54%, Mg 31%, O 15%"}, {"frequency_cm-1": 408, "symmetry": "T2u", "relative_intensity": null, "raman_active": false, "kinetic_energy": "O 94%", "motion": "stretches Ga–O"}, {"frequency_cm-1": 515, "symmetry": "T2g", "relative_intensity": null, "raman_active": true, "kinetic_energy": "O 74%, Mg 26%", "motion": "stretches Mg–O and Ga–O"}, {"frequency_cm-1": 547, "symmetry": "Eu", "relative_intensity": null, "raman_active": false, "kinetic_energy": "O 100%", "motion": "stretches Ga–O"}, {"frequency_cm-1": 585, "symmetry": "T1u", "relative_intensity": 24, "raman_active": false, "kinetic_energy": "O 84%", "motion": "stretches Mg–O and Ga–O"}, {"frequency_cm-1": 612, "symmetry": "T2g", "relative_intensity": null, "raman_active": true, "kinetic_energy": "O 95%", "motion": "stretches Ga–O and Mg–O"}, {"frequency_cm-1": 681, "symmetry": "A2u", "relative_intensity": null, "raman_active": false, "kinetic_energy": "O 100%"}, {"frequency_cm-1": 703, "symmetry": "A1g", "relative_intensity": null, "raman_active": true, "kinetic_energy": "O 100%"}]}, "ground_state": {"method": "r²SCAN", "program": "dft", "energy_above_hull_meV_per_atom": 20, "magnetic_order": "none"}, "notes_on_the_results": {"notes": ["The Born charges, as means over directions and each element's atoms, are 2.12 for Mg, 2.98 for Ga and −2.02 for O. A line's dipole needn't follow from the mean Born charges, since their principal values run from 2.57 to 3.82 for Ga. A flat surface's strongest phonon polariton, at which the permittivity is −1, lies at 669 cm⁻¹, and most of its motion is that of lines of higher frequency than the one at 380 cm⁻¹.", "The remaining notes are on the crystal's structure and ground state.", "The crystal lies 20 meV per atom above another structure of this formula, one from OQMD in space group P4_122."]}, "run_times": {"this_property": ["r²SCAN DFPT Γ-point phonons, permittivity and Born charges with their ground state (14 atoms, 4×4×4 k-mesh, further k-points of its own for the field's response): 15 s on 16 vCPUs (AMD EPYC)."]}}